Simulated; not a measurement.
{"formula": "MoS2", "space_group": "P6_3/mmc", "property": "a dopant's or impurity's charge states, levels and formation energy", "of": {"defect": "V on Mo's site"}, "series": ["Guests on Mo's site in MoS2 (P6_3/mmc)", "V on Mo's site in different crystals"], "results": {"r²SCAN+rVV10": {"method": {"name": "r²SCAN+rVV10 supercell at one k-point, searched from several starting structures in PBEsol, corrected for its size, and set against HSE06's band edges, with the energies of the states that are stable or nearly so from a larger supercell of 114 atoms at four k-points", "program": "VASP 6.6.1 for the supercells and the alignment of the band edges, and our DFT code for the host's permittivities, gap in HSE06 and competing phases, with our own scripts for the search, the relaxations and the size correction", "known_error": "As it's run here, against 45 measured levels of 3d metals on a site (19 in Si or Ge), this method was 0.21 eV off on average, or 17% of the gap (101% at worst), and mostly too high, where guessing mid-gap is 24% off. Any that it didn't find in the gap (8) count as at its edge. That missed our pass mark, since it often mistook the change from one guest to another. As it's run here, 30 levels of 3d metals were 0.19 eV from measured ones on average, or 22% of their mean depth, and mostly too high. Any that it didn't find in the gap (1) count as at its edge. The tests of the method as it's run here weren't blind: the calculation, and our rules for which values count, were refined after results on those cases had been seen, though nothing was fitted to them. With earlier builds and no larger supercell, a blind test passed our mark on 28 levels of Ti to Cu, nearly all in tetrahedral semiconductors, whose depths were 0.18 eV from measured ones on average (21% of the mean depth), though both in gaps of over 3.5 eV were 0.8 eV too high. Formation energies were checked only for 8 interstitial 3d metals in Si, and were 0.43 eV (16%) from measured ones on average, and mostly too low.", "formation_energies": "They are VASP's, all lowered by 0.04 eV, which is our DFT code's difference from it on single points at a charge of −1, each with its own elements. That is because VASP's PAW files here are lighter."}, "values": {"host_band_gap_in_HSE06_eV": 1.48, "stable_charges": [0, -1], "further_charges_may_be_stable": true, "transition_levels": [{"charges": "0/-1", "rests_on": "a hydrogen-like model with r²SCAN's band mass", "above_valence_band_eV": 0.09, "below_conduction_band_eV": 1.39, "kind": "shallow acceptor"}], "formation_energy_with_fermi_level_at_valence_band_top_eV": {"0": 0.33, "-1": 0.41}, "formation_energy_with_fermi_level_in_mid_gap_eV": -0.33, "growth_for_these_energies": {"favours_the_defect": "most", "chemical_potentials_from_elements_at_0_K_eV": {"V": -3.09, "Mo": -2.86}, "in_equilibrium_with": ["solid VS₄ from the Materials Project", "solid V₅S₈ from the Materials Project"]}}, "bader_charges": {"method": "Bader's partition of r²SCAN+rVV10's density in our DFT code, on VASP's structures and spins, in units of e. They are usually much smaller than formal charges.", "by_the_cell's_charge": {"−1": {"guest": 1.45, "atom_that_it_replaces": 1.32, "nearest_neighbours": [{"element": "S", "count": 6, "mean_charge": -0.73, "in_the_perfect_crystal": -0.66}]}}}, "second_code": {"method": "Our DFT code repeated the stable states in r²SCAN+rVV10 as single points on VASP's structures and spins, with its own PAW files and its own energies of the elements. It then searched each for a lower electronic state, with the spin free and the atoms held. The structures, the band edges, any change in a larger supercell and any hydrogen-like estimate are taken from the first calculation, so those aren't checked.", "formation_energy_from_the_elements_in_mid_gap": {"VASP_eV": -0.51, "dft_eV": -0.55, "difference_as_percent": -7.6}, "search_by_charge": {"−1": "It found no state more than 0.05 eV lower."}}}, "HSE06": {"method": {"name": "HSE06 supercell at one k-point, with the atoms relaxed from where r²SCAN+rVV10 left them after a search in PBEsol, and corrected for its size, with r²SCAN+rVV10's changes of energy in a larger supercell of 114 atoms at four k-points", "program": "Our DFT code, after the semilocal runs in VASP 6.6.1, with our own scripts for the search, the relaxations and the size correction", "known_error": "As it's run here, against 45 measured levels of 3d metals on a site (19 in Si or Ge), this method was 0.18 eV off on average, or 16% of the gap (101% at worst), where guessing mid-gap is 24% off. Any that it didn't find in the gap (7) count as at its edge. That missed our pass mark, since it often mistook the change from one guest to another. As it's run here, 30 levels of 3d metals were 0.18 eV from measured ones on average, or 21% of their mean depth. Any that it didn't find in the gap (5) count as at its edge. The tests of the method as it's run here weren't blind: the calculation, and our rules for which values count, were refined after results on those cases had been seen, though nothing was fitted to them."}, "values": {"host_band_gap_eV": 1.35, "stable_charges": [0, -1], "transition_levels": [{"charges": "0/-1", "rests_on": "a hydrogen-like model with r²SCAN's band mass", "above_valence_band_eV": 0.09, "below_conduction_band_eV": 1.26, "kind": "shallow acceptor"}]}}, "DD-RSH-CAM": {"method": {"name": "DD-RSH-CAM supercell at one k-point, with the atoms relaxed from where r²SCAN+rVV10 left them after a search in PBEsol, and corrected for its size, with r²SCAN+rVV10's changes of energy in a larger supercell of 114 atoms at four k-points", "program": "Our DFT code, after the semilocal runs in VASP 6.6.1, with our own scripts for the search, the relaxations and the size correction", "known_error": "As it's run here, against 42 measured levels of 3d metals on a site (19 in Si or Ge), this method was 0.23 eV off on average, or 19% of the gap (89% at worst), where guessing mid-gap is 24% off. Any that it didn't find in the gap (7) count as at its edge. That missed our pass mark, since it often mistook the change from one guest to another. It gave no value for 3 more. As it's run here, 27 levels of 3d metals were 0.44 eV from measured ones on average, or 51% of their mean depth. We count that as a miss. Any that it didn't find in the gap (7) count as at its edge. It gave no value for 3 more, which may be the harder ones. The tests of the method as it's run here weren't blind: the calculation, and our rules for which values count, were refined after results on those cases had been seen, though nothing was fitted to them."}, "values": {"host_band_gap_eV": 1.38, "stable_charges": [0, -1], "transition_levels": [{"charges": "0/-1", "above_valence_band_eV": 0.14, "below_conduction_band_eV": 1.24}]}}}, "agreement": "The functionals r²SCAN+rVV10, HSE06 and DD-RSH-CAM agree that this defect can turn negative (an acceptor level), and that it is stable at a charge of 0 and −1. A level counts here however deep it is, and needn't dope the crystal. Further charges may be stable in r²SCAN+rVV10. The one level that can be compared is (0/−1): r²SCAN+rVV10, HSE06 and DD-RSH-CAM put it 6%, 7% and 10% of the way up their gaps, and differ by 4% of the gap. In r²SCAN+rVV10 and HSE06 it is taken as shallow, with a hydrogen-like model's depth. These results aren't independent: the hybrids start from r²SCAN+rVV10's structures and spins, or from each other's, and try no other charge, and r²SCAN+rVV10 takes HSE06's band edges.", "formation_energy_from_the_elements_in_mid_gap": {"about": "The guest comes from its element at 0 K, and any atom that it replaces returns to its own, so no compound limits their chemical potentials. The Fermi level is in the middle of HSE06's gap, and each method has its own lowest charge there. The elements have r²SCAN's structures and magnetic orders in each method, but for weak moments and moves worth under 0.05 eV, and any change that r²SCAN found in a larger supercell is added in each. Unless it's noted otherwise, the r²SCAN and rev-vdW-DF2 values are VASP's, shifted by our DFT code's difference from it on single points in r²SCAN. The HSE06 value comes from the same code and supercells as its levels, with no dispersion forces. The rev-vdW-DF2 value comes from single points in VASP on r²SCAN's structures and spins, at each charge within 0.5 eV of the lowest in r²SCAN. HSE06's and rev-vdW-DF2's formation energies haven't been checked against measurements. HSE06's value rests on elemental Mo and V, and a hybrid is poorly suited to a metal with partly filled d bands.", "r²SCAN+rVV10": {"program": "VASP, shifted towards our DFT code", "charge": -1, "energy_eV": -0.55}, "HSE06": {"program": "our DFT code", "charge": -1, "energy_eV": -0.63, "by_charge_with_fermi_level_at_valence_band_top_eV": {"−1": 0.04}}, "rev-vdW-DF2": {"program": "VASP, shifted towards our DFT code", "charge": -1, "energy_eV": -0.52}, "agreement": {"on_the_sign": "they agree", "spread_eV": 0.11, "spread_as_percent_of_the_mean_size": 19}}, "explaining_quantities": {"about": "These are for the first supercell, and the charges that came out stable, except those whose energy is only an estimate. Each functional relaxes from the last one's structure, and stops once it's predicted to gain under 8 meV more (16 in r²SCAN, after its first step), so distances may be a few hundredths of an Å off its own minimum, or still the last one's. One k-point can split bonds that should be equal, by as much as 6% for a soft centre in a narrow gap, and so a splitting of that size doesn't show a real distortion. A guest's move off its site may be false too. Orbitals are Kohn–Sham ones at the supercell's one k-point, which misses the band edges, and count from that functional's own valence-band top with no correction for the cell's charge, so they aren't transition levels. The nearest atoms needn't all be bonded.", "host_band_edges_on_r²SCAN+rVV10's_structure_with_the_mean_potentials_aligned": {"r²SCAN+rVV10": {"valence_band_top_eV": 0.0, "conduction_band_bottom_eV": 1.02}, "HSE06": {"valence_band_top_eV": -0.29, "conduction_band_bottom_eV": 1.19}}, "host_static_permittivity_in_r²SCAN_principal_values": [5.8, 14.8, 14.8], "r²SCAN+rVV10": {"moments_and_shares": "within VASP's atomic spheres", "nearest_atoms_of_the_replaced_atom_Å": {"S": [2.4, 2.4, 2.4, 2.4, 2.4, 2.41]}, "by_charge": {"-1": {"no_atom_moved_in_this_functional": true, "nearest_atoms_Å": {"S": [2.34, 2.34, 2.35, 2.35, 2.35, 2.36]}, "guest_off_its_site_Å": 0.03, "largest_move_of_a_host_atom_Å": 0.07, "the_cell's_moment_μB": 0, "highest_filled_orbital": {"eV": 0.02, "percent_on_the_guest": 12}, "lowest_empty_orbital": {"eV": 1.27, "percent_on_the_guest": 0}}}}, "HSE06": {"moments_and_shares": "Hirshfeld's and Voronoi's, in our DFT code", "nearest_atoms_of_the_replaced_atom_Å": {"S": [2.39, 2.39, 2.39, 2.39, 2.39, 2.39]}, "by_charge": {"-1": {"no_atom_moved_in_this_functional": true, "nearest_atoms_Å": {"S": [2.33, 2.33, 2.34, 2.34, 2.34, 2.34]}, "guest_off_its_site_Å": 0.03, "largest_move_of_a_host_atom_Å": 0.07, "the_cell's_moment_μB": 0, "highest_filled_orbital": {"eV": 0.01, "percent_on_the_guest": 10}, "lowest_empty_orbital": {"eV": 1.64, "percent_on_the_guest": 0}}}}, "DD-RSH-CAM": {"moments_and_shares": "Hirshfeld's and Voronoi's, in our DFT code", "nearest_atoms_of_the_replaced_atom_Å": {"S": [2.39, 2.39, 2.39, 2.39, 2.39, 2.39]}, "by_charge": {"0": {"no_atom_moved_in_this_functional": true, "nearest_atoms_Å": {"S": [2.33, 2.33, 2.34, 2.34, 2.34, 2.34]}, "guest_off_its_site_Å": 0.0, "largest_move_of_a_host_atom_Å": 0.06, "the_cell's_moment_μB": 1, "moment_on_the_guest_μB": 0.7, "highest_filled_orbital": {"eV": -0.34, "percent_on_the_guest": 5}, "lowest_empty_orbital": {"eV": 0.29, "percent_on_the_guest": 6}}, "-1": {"no_atom_moved_in_this_functional": true, "nearest_atoms_Å": {"S": [2.33, 2.33, 2.34, 2.34, 2.34, 2.34]}, "guest_off_its_site_Å": 0.03, "largest_move_of_a_host_atom_Å": 0.07, "the_cell's_moment_μB": 0, "highest_filled_orbital": {"eV": 0.02, "percent_on_the_guest": 9}, "lowest_empty_orbital": {"eV": 1.66, "percent_on_the_guest": 0}}}}}, "structure": {"host": {"relaxed_in": "r²SCAN+rVV10", "relaxed_by": "our DFT code", "cell": {"a": 3.173, "c": 12.436}, "sites": [["Mo", "2c", "1/3", "2/3", 0.25], ["S", "4f", "1/3", "2/3", 0.6249]], "starting_structure": "a measured one from the Crystallography Open Database"}, "defect_in_r²SCAN+rVV10": {"supercell_vectors_Å": [[9.52, 0.0, 0.0], [4.76, 8.244, 0.0], [0.0, 0.0, 12.436]], "the_16_nearest_atoms_from_the_guest_by_charge_Å": {"-1": [["S", -1.54, -0.89, 1.52], ["S", -1.54, -0.89, -1.53], ["S", 1.56, -0.89, 1.52], ["S", 1.55, -0.89, -1.53], ["S", 0.0, 1.8, 1.52], ["S", 0.0, 1.8, -1.53], ["Mo", -1.59, 2.75, 0.0], ["Mo", -3.17, 0.0, 0.0], ["Mo", -1.58, -2.75, 0.0], ["Mo", 1.59, -2.75, 0.0], ["Mo", 1.59, 2.75, 0.0], ["Mo", 3.18, 0.0, 0.0], ["S", 0.01, -3.66, 1.55], ["S", -3.17, 1.84, 1.55], ["S", 0.01, -3.66, -1.55], ["S", -3.17, 1.84, -1.55]]}}}, "notes": {"on all the methods": ["Charges from +1 to −1 were calculated, in a supercell of 54 atoms whose images lie 9.5 Å apart. There, at one mean-value k-point, away from Γ, VASP relaxed 27 defect structures with PBEsol, and then, with r²SCAN+rVV10, the best at each charge that the defect held. A relaxation stops, often at its first step in the second functional, once it is predicted to gain under 4 meV more in the first or 8 meV in the second (16 after its first step), and that gain is counted. One that runs out of steps may have up to 50 meV left. The size correction (after Kumagai and Oba) uses a static permittivity of 5.8 to 14.8 by axis. That correction takes the crystal as uniform, and served for the search's comparisons of sites, structures and spins in PBEsol and r²SCAN+rVV10, and for relaxation energies. For the formation energies and levels it was then replaced, in each functional and supercell, by a like correction for a Gaussian charge in a stack of dielectric slabs, one for each layer, with 0.7 Å of vacuum between them and the same overall permittivities. That includes a dipole across the nearest gap between layers, whose size was matched to the far atoms' potentials. None of the tests against measurements used the slabs. Of the structures in PBEsol, 12 began from random distortions, at charges of +1, 0 and −1. Where PBEsol left other forms near the best there, the lowest few were relaxed in r²SCAN+rVV10 too. That stage found no clearly lower state that is counted.", "Only the nearest neighbours are listed, so longer bonds may be left out.", "Every value leaves out spin–orbit coupling, which in r²SCAN+rVV10 hardly changes the host's gap.", "The host was relaxed with its symmetry kept. On a coarser k-mesh that both codes took, VASP's gap with the supercell's PAW files differs from our DFT code's in HSE06 by +0.013 eV (+0.9%), and in DD-RSH-CAM by +0.011 eV (+0.7%).", "DD-RSH-CAM's share of exact exchange comes from the electronic permittivity in r²SCAN, and wasn't made self-consistent. Fitted to the screening in the random-phase approximation on r²SCAN's bands, its inverse range is 1.39 Å⁻¹.", "The search can still miss a lower structure. In 91 settled defects of a random sample, twelve further random starting structures at each charge that they held lowered the least energy at some Fermi level by over 0.1 eV in 11, in r²SCAN's first supercell. The median of those falls was 0.4 eV (17% of the gap), and the largest 1.9 eV. Counting unstable charges too, 27 of 424 states fell by over 0.1 eV. This record's values include no such further random structures.", "To scale any error here, 0.1 eV is 6.8% of this crystal's gap in HSE06. The tests and other runs of ours that the methods' notes cite mostly used earlier builds of the programs."], "on r²SCAN+rVV10": ["Aligned by the mean electrostatic potential, HSE06's valence-band top lies 0.29 eV below r²SCAN+rVV10's, and its conduction-band bottom 0.17 eV above r²SCAN+rVV10's, whose gap is 1.02 eV with the supercell's settings. Unless it is said below, a deep level stays put while those edges move, so its depth changes by that edge's shift.", "With r²SCAN+rVV10, VASP also relaxed the states that are stable or nearly so in a larger supercell, of 114 atoms whose images lie 13.8 Å apart, and corrected them likewise. That changed their energies by −0.06 eV at +1, 0.00 eV at 0 and +0.01 eV at −1. In that cell they and the perfect crystal were last relaxed with four k-points in place of one, which by itself changed their energies by up to 0.01 eV, except that a state with a trapped or a widely spread carrier kept one, and takes that change from a state without it. The results include those changes, while the structures are the first cell's. Any other charge takes the change of the nearest one that was repeated. Counting from the valence-band top, the first cell alone gave (0/−1) shallow, about 0.086 eV from the valence-band top by a hydrogen-like model.", "The level (0/−1) is shallow: no deeper state of its hole was found by a search that began in PBEsol, and a hydrogen-like model with a calculated band mass of 0.74 free-electron masses binds it by roughly 0.086 eV.", "At a charge of −1, it has 6 S at 2.35 Å, where Mo had 6 S at 2.40 Å.", "Each layer's mean position in its plane was held, since in a supercell one defect can make whole layers slide, as it couldn't in a large crystal. Where V has a partly filled d or f shell, its levels are less sure, since r²SCAN misplaces such a shell. At a charge of +1 the defect misses being stable only because an empty level with a wide orbital is taken to move with the valence-band top. If that level is really the defect's own, the defect may turn positive in the gap after all.", "With the Fermi level at the valence-band top, the formation energy is 0.74 eV at a charge of +1. By these runs that charge is never stable, and in a larger cell the defect may not keep it.", "With the Fermi level less than 1.07 eV below the conduction-band bottom its energy is below zero, so it would form until it had pushed the Fermi level back.", "The chemical potentials rest on energies at 0 K in r²SCAN+rVV10, by our DFT code, of the elements, the host and any competing phases, each relaxed within its symmetry and searched for lower magnetic states in small cells. Those phases were picked from lists of known and predicted crystals by earlier calculations and learned potentials' estimates, so one may have been missed. Unmeasured cells that seem to be only the host with a little of the guest weren't counted."], "on HSE06": ["Our DFT code then relaxed the perfect cell and three of the defect's structures in HSE06, on the same lattice but without dispersion forces. The perfect cell's atoms moved by up to 0.02 Å, which gained 0.14 eV, and the defect's structures were given the same moves beforehand. The valence-band top and the gap of 1.35 eV are HSE06's by our DFT code for the crystal's own cell, whose atoms were relaxed likewise, but on a k-mesh and with its symmetry kept. That narrowed the gap by 0.13 eV.", "At each structure's end our DFT code searched for a lower electronic state, with the net spin free. The atoms were held in that search, so it can miss a state that is lower only once they have moved. For the states that count it found none more than 0.03 eV lower.", "With r²SCAN+rVV10, VASP also relaxed the states that are stable or nearly so in a larger supercell, of 114 atoms whose images lie 13.8 Å apart, and corrected them likewise. That changed their energies by −0.06 eV at +1, 0.00 eV at 0 and +0.01 eV at −1. In that cell they and the perfect crystal were last relaxed with four k-points in place of one, which by itself changed their energies by up to 0.01 eV, except that a state with a trapped or a widely spread carrier kept one, and takes that change from a state without it. HSE06 wasn't run in that cell, and its energies at those charges are given the same changes. Any other charge takes the change of the nearest one that was repeated.", "As the Fermi level rises through the gap, the defect's charge goes from 0 to −1. (0/−1) is shallow: no deeper state of its hole was found, and a hydrogen-like model with a calculated band mass of 0.74 free-electron masses binds it by roughly 0.086 eV. No positive state was found to be stable in the gap (though the crossing (+1/−1) lies only 0.08 eV inside the valence band).", "Counting from the valence-band top, the study from r²SCAN+rVV10's energies, in HSE06's gap of 1.48 eV on r²SCAN's structure, has (0/−1) shallow, about 0.086 eV from the valence-band top by a hydrogen-like model.", "At a charge of −1, it has 6 S at 2.34 Å, where Mo had 6 S at 2.39 Å.", "The defect's own relaxation in HSE06 gained 0.00 eV at +1, 0.00 eV at 0 and 0.00 eV at −1.", "Each layer's mean position in its plane was held, since in a supercell one defect can make whole layers slide, as it couldn't in a large crystal. Where V has a partly filled d or f shell, its levels are less sure, since its starting structures and spins come from semilocal functionals, and a hybrid too can misplace such a shell.", "A shallow level's depth isn't the hybrid's own, since the model takes the mass and permittivity that the study in r²SCAN used."], "on DD-RSH-CAM": ["Our DFT code then relaxed the perfect cell and three of the defect's structures in DD-RSH-CAM, on the same lattice but without dispersion forces. The perfect cell's atoms moved by up to 0.02 Å, which gained 0.14 eV, and the defect's structures were given the same moves beforehand. The valence-band top and the gap of 1.38 eV are DD-RSH-CAM's by our DFT code for the crystal's own cell, whose atoms were relaxed likewise, but on a k-mesh and with its symmetry kept. That narrowed the gap by 0.11 eV. DD-RSH-CAM's share of exact exchange falls from 100% at short range to 8% at long range, which is the inverse of the crystal's electronic permittivity, and is half way between at 0.3 Å. Where a band edge is made of d levels whose shell isn't full, DD-RSH-CAM's gap can be far too wide: by 1 to 3 eV in the monoxides from MnO to NiO (Liu et al., 2020, J. Phys.: Condens. Matter 32, 015502). In our tests it is 0.7 eV too wide in TiO₂, whose shell is empty, and in LiCoO₂, whose cobalt has no moment, it is 6.5 eV where HSE06 gives 4.2.", "At each structure's end our DFT code searched for a lower electronic state, with the net spin free. The atoms were held in that search, so it can miss a state that is lower only once they have moved. For the states that count it found none more than 0.03 eV lower.", "With r²SCAN+rVV10, VASP also relaxed the states that are stable or nearly so in a larger supercell, of 114 atoms whose images lie 13.8 Å apart, and corrected them likewise. That changed their energies by −0.06 eV at +1, 0.00 eV at 0 and +0.01 eV at −1. In that cell they and the perfect crystal were last relaxed with four k-points in place of one, which by itself changed their energies by up to 0.01 eV, except that a state with a trapped or a widely spread carrier kept one, and takes that change from a state without it. DD-RSH-CAM wasn't run in that cell, and its energies at those charges are given the same changes. Any other charge takes the change of the nearest one that was repeated.", "As the Fermi level rises through the gap, the defect's charge goes from 0 to −1. (0/−1) lies 0.14 eV above the valence-band top and 1.24 eV below the conduction-band bottom. No positive state was found to be stable in the gap (though the crossing (+1/0) lies only 0.18 eV inside the valence band).", "Counting from the valence-band top, the study from r²SCAN+rVV10's energies, in HSE06's gap of 1.5 eV, has (0/−1) shallow, about 0.086 eV from the valence-band top by a hydrogen-like model.", "At a charge of 0, with one unpaired electron and 59% of the atoms' spin on one V, it has 6 S at 2.34 Å, where Mo had 6 S at 2.39 Å. At a charge of −1, it has 6 S at 2.34 Å, where Mo had 6 S at 2.39 Å.", "The defect's own relaxation in DD-RSH-CAM gained 0.00 eV at +1, 0.00 eV at 0 and 0.00 eV at −1.", "Each layer's mean position in its plane was held, since in a supercell one defect can make whole layers slide, as it couldn't in a large crystal. Where V has a partly filled d or f shell, its levels are less sure, since its starting structures and spins come from semilocal functionals, and a hybrid too can misplace such a shell."]}, "run_times": ["HSE06 single point, with a search for lower states, in our DFT code (54 atoms): 16 s on one H100.", "HSE06 relaxation, with a search for lower states, in our DFT code (54 atoms): 13 s on one H100.", "HSE06 band edges of the host in our DFT code, 2 runs (6 atoms): 10 to 11 s each on 16 vCPUs (AMD EPYC).", "HSE06 relaxation of the host's own cell in our DFT code (6 atoms): 13 s on 8 vCPUs (AMD EPYC).", "HSE06 relaxation, with a search for lower states, in our DFT code, 3 runs (54 atoms): 240 to 481 s each on 8 vCPUs (AMD EPYC, Intel Xeon).", "DD-RSH-CAM single point, with a search for lower states, in our DFT code (54 atoms): 32 s on one H100.", "DD-RSH-CAM relaxation, with a search for lower states, in our DFT code (54 atoms): 18 s on one H100.", "DD-RSH-CAM band edges of the host in our DFT code, 2 runs (6 atoms): 11 s each on 16 vCPUs (AMD EPYC).", "DD-RSH-CAM relaxation of the host's own cell in our DFT code (6 atoms): 11 s on 8 vCPUs (AMD EPYC).", "DD-RSH-CAM relaxation, with a search for lower states, in our DFT code, 3 runs (54 atoms): 352 to 746 s each on 8 vCPUs (AMD EPYC, Intel Xeon).", "HSE06 single point of a reference in our DFT code, 2 runs (1 atoms): 14 to 25 s each on 8 vCPUs (AMD EPYC).", "r²SCAN+rVV10 single point, with a search for lower states, in our DFT code, 2 runs (54 atoms): 63 to 87 s each on 8 vCPUs (AMD EPYC).", "r²SCAN+rVV10 single point of a reference in our DFT code, 2 runs (1 atoms): 3 to 4 s each on 8 vCPUs (AMD EPYC)."]}